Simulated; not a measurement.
{"formula": "Mg3Cr2Al18", "space_group": "Fd-3m", "property": "surface energy and work function", "of": {"face": "(1 1 0)", "termination": "half a plane of MgCr, with 2 Al at 0.19 Å beneath it as cut"}, "method": {"name": "r²SCAN on a slab", "program": "dft", "known_error": "In our r²SCAN tests on four faces of Fe and Ni, work functions were 0.25 to 1.0 eV too low, and Fe's mean surface energy matched measurement; other magnets' are untested."}, "notes": ["The slab was started in the crystal's magnetic order, and no other was tried at the face.", "The surface stress is rough: in our test on one face of a metal, it went from 0.8 to 1.9 N/m with the mesh and the thickness.", "The moments are sizes, for each element's outermost atoms, however deep those lie. Each is within a sphere whose radius is about 0.4 of its atom's shortest bond, so a change in that bond at the face changes the value by that alone.", "The cut leaves half of one plane on each side, and a face that ends in a whole plane can have very different values.", "The cut breaks 24.5 Al–Al (2.70 to 2.89 Å), 19.1 Mg–Al (3.09 to 3.21 Å), 8.2 Cr–Al (2.55 to 2.77 Å) and 1.4 Mg–Mg (3.12 Å) bonds per nm², for the two new faces together.", "The slab is bare and stoichiometric. A learned potential (PET-OMat) chose its cut and starting positions, from which r²SCAN relaxed it. A reconstruction may have been missed, and no other thickness was tried.", "The remaining notes are on the crystal's structure and ground state.", "r²SCAN can give a metal moments that are too large, or that the real one lacks, and can choose the wrong order."], "caution": "Some of these results are doubtful; see the notes after them.", "values": {"surface_energy_J_per_m2": 1.22, "work_function_eV": 4.09, "tensile_surface_stress_averaged_over_directions_N_per_m": 2.0, "outer_atoms_move_out_from_slab_middle_A": {"Mg": -0.2, "Cr": 0.01}, "moment_within_spheres_of_topmost_atoms_μB": {"Cr": 3.53}, "their_moment_within_spheres_in_the_crystal_μB": {"Cr": 1.56}}, "structure": {"origin_choice": 2, "cell": {"a": 14.408}, "sites": [["Mg", "8a", 0.125, 0.125, 0.125], ["Mg", "16c", 0, 0, 0], ["Cr", "16d", 0.5, 0.5, 0.5], ["Al", "48f", 0.4879, 0.125, 0.125], ["Al", "96g", 0.058, 0.058, 0.3263]], "relaxed_in": "r²SCAN", "starting_structure": "a calculated one from the Materials Project", "slab": {"atoms": 138, "thickness_A": 15.3, "surface_cell": {"a": 10.19, "b": 14.41, "gamma": 90.0}}}, "ground_state": {"method": "r²SCAN", "program": "dft", "energy_above_hull_meV_per_atom": 0, "magnetic_order": "ferromagnetic"}, "notes_on_the_results": {"notes": ["Relaxing moves Mg atoms by up to 1.0 Å, so the values are of a face that has rearranged, and may no longer end as it was cut.", "Another cut of this face gives 1.2 J/m², as the mean of its two sides."]}, "run_times": {"this_property": ["The learned potential PET-OMat, first guess at the structure, which DFT may not use (46 atoms): 7 s on 4 vCPUs (Intel Xeon).", "The learned potential PET-OMat, screening and relaxations of candidate slabs, 5 runs: from 8 s (at most 96 atoms) to 3.2 min (at most 200 atoms, 6 faces) on 16 vCPUs (AMD EPYC), summing to 6.9 min.", "r²SCAN relaxation in a fixed cell, 6 runs (spin-polarised, cell with vacuum): from 57 s (92 atoms, 16 k-points, 5 steps) to 7.5 min (138 atoms, 12 k-points, 8 steps) on 16 vCPUs, summing to 23 min.", "r²SCAN single point, 9 runs (spin-polarised): from 66 s (92 atoms, 36 k-points, cell with vacuum) to 4.8 min (46 atoms, 312 k-points) on 16 vCPUs, summing to 27 min.", "Together these used 15 vCPU-hours.", "These runs were for 6 cuts of its faces together."]}}